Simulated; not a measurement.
{"formula": "ErCu4Cd", "space_group": "F-43m", "property": "orbital make-up of the electronic states", "method": {"name": "r²SCAN, with Löwdin's projections of the states", "program": "our DFT code", "known_error": "In our tests on 61 crystals, our DFT code and VASP agreed within 0.05 eV on a centre and 1 point on a share nine times in ten, but another choice of orbitals often changes a share by 10 to 60% of itself, and typically moves a centre by 0.1 eV, or by 0.3 for an early metal's d and 0.7 for a metal's p."}, "notes": ["Our DFT code projects the states on free atoms' orbitals, made orthogonal by Löwdin's method, and our own script averages over energy, so counts and shares are approximate.", "A shell's centre is the mean energy of the middle 80% of its filled states, over all its element's atoms, and its marks are the means around their 10% and 90% points. Its count includes its share of the bonds, so a formally empty shell has one too.", "In our tests against measurement (in arXiv:1505.05245 and arXiv:2007.11150), r²SCAN put the d states of Zn and Cd 1.6 to 3.2 eV too high.", "Energies are from the Fermi level, and states are counted down to −12 eV, or −17 for Er 5d and Cd 4d. A shell may have gaps between its marks, so its centre is a mean and needn't be a level. Weight in a distant band can pull a mark far out, and the centre too.", "Densities of states are of both spins, and are converged to about 5%, except beside narrow peaks and in dips. Those at the Fermi level are averaged over about 0.1 eV, so beside a steep edge they take in its tail.", "The d shell of Er is wide enough to take in part of the neighbours' states, so its weight in the filled states and at the Fermi level can be too high.", "The remaining notes are on the crystal's structure and ground state.", "Er is calculated as trivalent, with its 4f electrons held in the core, so their moment and levels are left out. Its PAW file is pslibrary's, regenerated with an added f projector that was set by agreement with VASP."], "caution": "Some of these results are doubtful; see the notes after them.", "values": {"filled_shells": {"Er 5d": {"electrons_per_atom": 2.7, "centre_eV": -2.75, "lower_mark_eV": -5.8, "upper_mark_eV": -0.4}, "Cu 3d": {"electrons_per_atom": 9.8, "centre_eV": -3.13, "lower_mark_eV": -4.2, "upper_mark_eV": -2.1}, "Cd 4d": {"electrons_per_atom": 9.9, "centre_eV": -9.19, "lower_mark_eV": -9.3, "upper_mark_eV": -9.1}}, "states_at_the_fermi_level_per_eV_per_atom": 0.44, "mean_states_per_eV_per_atom_in_ranges_from_the_fermi_level": {"−1.5 to 0 eV": 0.4, "−0.3 to 0 eV": 0.47, "0 to 0.3 eV": 0.42, "0 to 1.5 eV": 0.23}, "shares_at_the_fermi_level_percent": {"Er 5d": 26, "Cu 3d": 17, "the rest": 57}, "states_at_the_fermi_level_per_eV_per_atom_of_its_element": {"Er 5d": 0.69, "Cu 3d": 0.11, "Cd 4d": 0.007}}, "structure": {"cell": {"a": 7.107}, "sites": [["Er", "4a", 0, 0, 0], ["Cu", "16e", 0.6243, 0.6243, 0.6243], ["Cd", "4c", 0.25, 0.25, 0.25]], "relaxed_in": "r²SCAN", "starting_structure": "a measured one from the Crystallography Open Database"}, "ground_state": {"method": "r²SCAN", "program": "our DFT code", "energy_above_hull_meV_per_atom": 0, "magnetic_order_without_4f_moments": "none"}, "notes_on_the_results": {"notes": ["Within 1.5 eV of the Fermi level the density of states, per eV and atom and averaged over about 0.1 eV, is highest (0.57) at −0.55 eV. It stays above half of that from −1.08 to +0.28 eV. Within 1.5 eV of the Fermi level it is lowest (0.041) at +0.75 eV.", "The rest of the states lies in shells that aren't named, such as most elements' outer s, or in no orbital, as between the atoms. At the Fermi level it is so large that the named shells are a poor description. Most metals' empty p shells aren't projected on, so their neighbours' counts and shares take in part of that weight."]}, "run_times": {"this_property": ["Our DFT code, r²SCAN single point with density of states (6 atoms, 9×9×9 k-mesh, 16×16×16 k-mesh for the density of states): 35 s on 4 vCPUs (AMD EPYC)."]}}